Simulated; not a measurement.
{"formula": "HgZn2S3", "space_group": "Fdd2", "property": "point defect", "of": {"defect": "S on Hg's site"}, "method": {"name": "r²SCAN supercell at one k-point, searched from several starting structures in PBEsol, corrected for its size, and set against HSE06's band edges", "program": "VASP 6.6.1, with our DFT code for the band edges and the permittivity, and pydefect 0.10.1 for the correction"}, "notes": ["Charges from +4 to −2 were calculated, in a supercell of 72 atoms whose images lie 11.1 Å apart. There, at one mean-value k-point, away from Γ, VASP relaxed 27 defect structures with PBEsol, and then, with r²SCAN, the best at each charge that the defect held. A relaxation stops, often at its first step in the second functional, once it is predicted to gain under 4 meV more in the first or 8 meV in the second, and that gain is counted. One that runs out of steps may have up to 50 meV left. The size correction (after Kumagai and Oba) uses a static permittivity of 11.5 to 12.2 by axis.", "The remaining notes are on the crystal's structure and ground state.", "The gap in r²SCAN is typically 20 to 30% too narrow, by our tests."], "caution": "Some of these results are doubtful; see the notes after them.", "structure": {"cell": {"a": 7.88, "b": 23.652, "c": 11.056}, "sites": [["Hg", "16b", 0.0033, 0.1707, 0], ["Zn", "8a", 0, 0, 0.4993], ["Zn", "8a", 0, 0, 0.9994], ["Zn", "16b", 0.0003, 0.165, 0.4996], ["S", "16b", 0.0012, 0.2584, 0.1338], ["S", "16b", 0.0161, 0.4207, 0.6224], ["S", "16b", 0.0174, 0.0824, 0.617]], "relaxed_in": "r²SCAN", "starting_structure": "a calculated one from the Alexandria database"}, "values": {"host_band_gap_eV": 2.11, "stable_charges": [2, 1, 0, -2], "further_charges_may_be_stable": true, "transition_levels": [{"charges": "+2/+1", "above_valence_band_eV": 0.17, "below_conduction_band_eV": 1.94}, {"charges": "+1/0", "above_valence_band_eV": 0.72, "below_conduction_band_eV": 1.38}, {"charges": "0/-2", "above_valence_band_eV": 1.61, "below_conduction_band_eV": 0.5}], "formation_energy_with_fermi_level_at_valence_band_top_eV": {"+2": 1.01, "+1": 1.18, "0": 1.9, "-1": 3.55, "-2": 5.12}, "formation_energy_with_fermi_level_in_mid_gap_eV": 1.9, "growth_for_these_energies": {"favours_the_defect": "most", "chemical_potentials_from_elements_at_0_K_eV": {"S": 0.0, "Hg": -0.48}, "in_equilibrium_with": ["the phases into which the crystal would decompose, in its place", "elemental S", "solid HgS from the Materials Project"]}, "opposite_growth": {"chemical_potentials_from_elements_at_0_K_eV": {"S": -0.48, "Hg": 0.0}, "in_equilibrium_with": ["the phases into which the crystal would decompose, in its place", "elemental Hg", "solid HgS from the Materials Project"], "adds_to_formation_energy_eV": 0.96}, "unpaired_electrons": {"+2": 0, "+1": 1, "0": 0, "-2": 0}, "capture_of_a_carrier": {"charge_before": 1, "captures": "electron", "zero_phonon_line_eV": 1.38, "relaxation_energy_eV": 0.43, "mean_phonon_energy_meV": 23, "huang_rhys_factor": 18.2, "classical_barrier_to_nonradiative_capture_eV": 0.54, "emission_peak_if_radiative_eV": 0.96, "emission_width_at_300_K_eV": 0.36}}, "ground_state": {"method": "r²SCAN", "program": "our DFT code", "energy_above_hull_meV_per_atom": 21, "magnetic_order": "none"}, "notes_on_the_results": {"notes": ["Aligned by the mean electrostatic potential, HSE06's valence-band top lies 0.41 eV below r²SCAN's, and its conduction-band bottom 0.23 eV above r²SCAN's, whose gap is 1.46 eV with the supercell's settings. These values leave out spin–orbit coupling, which hardly changes the ground state's gap. Unless it is said below, a deep level stays put while those edges move, so its depth changes by that edge's shift.", "The level (0/−2) takes more than one electron at once, but there the charge −1 lies 0.04 eV higher, so near that a negative U isn't shown.", "At a charge of +2, it has 2 S at 2.02 to 2.09 Å, where Hg had 4 S at 2.55 Å (of which 2 S are now 2.77 to 2.84 Å away), and lies 0.4 Å off the site. At a charge of +1, with one unpaired electron and 73% of the atoms' spin on three S, it has 2 S at 2.05 to 2.11 Å, where Hg had 4 S at 2.55 Å (of which 2 S are now 2.96 to 2.99 Å away), and lies 0.6 Å off the site. At a charge of 0, it has 2 S at 2.14 to 2.18 Å, where Hg had 4 S at 2.55 Å (of which 2 S are now 2.78 to 3.34 Å away), and lies 0.8 Å off the site. At a charge of −2, it has 1 S at 2.06 Å and 1 Zn at 2.27 Å, where Hg had 4 S at 2.55 Å (of which 3 S are now 3.02 to 3.80 Å away), and lies 1.8 Å off the site, and one S atom has moved 0.9 Å away from the defect's site.", "These energies put the crystal 21 meV per atom above its competing phases of other formulas, which is within the functional's error, so it is taken as level with them, which narrows the chemical potentials' range or fixes them.", "At a charge of +1 the defect can capture an electron from the conduction-band bottom, which frees 1.38 eV. The atoms then move, by 6.0 amu^½ Å in mass-weighted distance, and give 0.43 eV to phonons, so the emission peaks at 0.96 eV. Of that relaxation, 0.12 eV is the correction for the cell's size, mostly for the ions' polarisation beyond it. The motion and its forces are only those within the cell. By the forces that set off that motion, the phonons' mean energy is 23 meV, and so the Huang–Rhys factor is 18. That makes the band 0.23 eV wide at half its height in the cold, and 0.36 eV at 300 K. The two states' parabolas cross 0.54 eV up, which is the classical barrier to capture without light. Any error in HSE06's gap passes into these energies. Stiff modes rule the phonons' mean energy, so the Huang–Rhys factor is a lower bound. In our tests in GaN, this method's emission peaks were 0.15 to 0.9 eV too low.", "That near the valence-band top, and at so high a charge, (+2/+1) may not lie in the gap at all, given the error of the correction for the cell's size.", "The level (+2/+1) lies inside r²SCAN's own valence band, and would leave the gap if it moved with that edge to HSE06's. Only the nearest neighbours are listed, so longer bonds may be left out."], "on_the_method": {"known_error": "This sort of defect wasn't checked systematically, but donors' levels deeper than 0.1 eV were 0.4 eV from measured ones on average, and anion vacancies' 0.6 eV; formation energies were 0.5 eV off for Schottky and Frenkel pairs, nearly all in halides, and a like calculation of neutral oxygen vacancies was 0.8 eV off."}}, "run_times": {"this_property": ["Our DFT code, r²SCAN single point (24 atoms, 25 k-points): 24 s on 4 vCPUs (AMD EPYC).", "Our DFT code, HSE06 single point (24 atoms, 32 k-points): 2.3 min on 32 vCPUs (AMD EPYC).", "Our DFT code, r²SCAN single point with band energies (24 atoms, 48 k-points, bands at 4 k-points): 37 s on 4 vCPUs (AMD EPYC).", "Our DFT code, r²SCAN DFPT Γ-point phonons, permittivity and Born charges with their ground state (24 atoms, 48 k-points, further k-points of its own for the field's response): 6.1 min on 16 vCPUs (AMD EPYC).", "pydefect, finite-size charge corrections, 26 runs: 2 to 4 s each on 4 vCPUs, summing to 66 s.", "Its runs, timed or not, include those on the perfect crystal, and any on an element, but not those behind its hull of competing phases."]}}